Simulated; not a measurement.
{"formula": "PbCdOS", "space_group": "P6_3mc", "property": "band gap", "method": {"name": "HSE06, without phonons or spin–orbit coupling, but for the values that name the coupling", "program": "dft", "known_error": "In our tests on 56 compounds of Tl, Pb or Bi, HSE06 without spin–orbit coupling missed the measured gap by 0.5 eV on average, and was usually too wide."}, "notes": ["HSE06's band edges were sought on its k-mesh, at points where the ground state's bands lie at or near their edges, and where its own levels pointed to a narrower gap. So a place that symmetry doesn't fix is usually taken from those bands, and is only rough.", "The change that spin–orbit coupling makes to the gap is from HSE06 made self-consistent with it.", "In our tests on 16 gaps under 4 eV, HSE06 with the coupling was 0.2 eV narrower than measured on average, and it can be 1 eV narrower in an ionic crystal.", "Coordinates of k are in the reciprocal axes of the conventional cell."], "values": {"band_gap_eV": 2.73, "gap_type": "indirect", "valence_top_at": "near k = (0.25, 0.25, 0)", "conduction_bottom_at": "Γ", "least_direct_gap_eV": 2.84, "least_direct_gap_at": "Γ", "band_gap_with_spin_orbit_eV": 2.48, "least_direct_gap_with_spin_orbit_eV": 2.67}, "structure": {"cell": {"a": 3.962, "c": 12.798}, "sites": [["Pb", "2b", "1/3", "2/3", 0], ["Cd", "2a", 0, 0, 0.2358], ["O", "2a", 0, 0, 0.067], ["S", "2b", "1/3", "2/3", 0.3209]], "relaxed_in": "r²SCAN", "starting_structure": "a calculated one from the Open Quantum Materials Database"}, "ground_state": {"method": "r²SCAN", "program": "dft", "energy_above_hull_meV_per_atom": 91, "band_gap_eV": 2.2, "band_gap_with_spin_orbit_eV": 1.95, "magnetic_order": "none"}, "run_times": {"this_property": ["HSE06 single point with band energies, 2 runs (8 atoms): 17 s (50 k-points, bands at 2 k-points) and 26 s (72 k-points, bands at 4 k-points) on 16 vCPUs (Intel Xeon).", "HSE06+SOC single point with band energies (8 atoms, 50 k-points, bands at 2 k-points): 2.2 min on 16 vCPUs (Intel Xeon).", "Together these used 46 vCPU-minutes."]}}